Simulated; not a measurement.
{"formula": "Ti5Fe4Al", "space_group": "P4/mmm", "property": "electric field gradients and quadrupole couplings", "method": {"name": "r²SCAN", "program": "dft", "known_error": "In our tests on 74 crystals, none a known magnet or with a U, 83 quadrupole couplings lay typically 10% from the measured ones, but small ones can be far off, and in four salts with nearly degenerate d orbitals Fe's Mössbauer splittings were mostly 1.6 to 3 times too large."}, "notes": ["The gradients are for atoms at rest. Vzz is the tensor's principal value of largest size. A coupling is the size of eQVzz/h, for the isotope's tabulated quadrupole moment Q (Stone, IAEA, INDC(NDS)-0833, 2021). A site's number counts its element's sites in the structure's order.", "The gradients are those of the magnetic state, whose order, uneven filling of the orbitals or slight distortion can give a site a gradient or an asymmetry that the structure's symmetry forbids. Where it makes a site's atoms differ, the largest is given. An NQR line leaves out the hyperfine field of that order, which would split it.", "The remaining notes are on the crystal's structure and ground state.", "r²SCAN puts the magnetic metals Cr, Fe and Co too low in energy beside many of their compounds, so one that has been made can seem unstable, most of all where that element is among its competing phases.", "r²SCAN can give a metal moments that are too large, or that the real one lacks, and can choose the wrong order."], "caution": "The crystal's structure or ground state is in some doubt; see the notes after the results.", "values": {"sites": {"Ti1": {"Vzz_1e21_V_per_m2": 0.07, "asymmetry": 0.0, "isotope": "49Ti", "quadrupole_coupling_size_MHz": 0.394, "highest_NQR_line_MHz": 0.085}, "Ti2": {"Vzz_1e21_V_per_m2": -0.41, "asymmetry": 0.0, "isotope": "49Ti", "quadrupole_coupling_size_MHz": 2.44, "highest_NQR_line_MHz": 0.522}, "Ti3": {"Vzz_1e21_V_per_m2": 1.73, "asymmetry": 0.0, "isotope": "49Ti", "quadrupole_coupling_size_MHz": 10.3, "highest_NQR_line_MHz": 2.21}, "Fe1": {"Vzz_1e21_V_per_m2": -0.11, "asymmetry": 0.0}, "Fe2": {"Vzz_1e21_V_per_m2": 0.16, "asymmetry": 0.0}, "Al": {"Vzz_1e21_V_per_m2": -0.63, "asymmetry": 0.0, "Vzz_axis": "along c (towards a neighbouring Fe)", "isotope": "27Al", "quadrupole_coupling_size_MHz": 2.24, "highest_NQR_line_MHz": 0.673}}}, "structure": {"cell": {"a": 3.036, "c": 15.182}, "sites": [["Ti", "1a", 0, 0, 0], ["Ti", "2g", 0, 0, 0.1949], ["Ti", "2g", 0, 0, 0.3854], ["Fe", "2h", 0.5, 0.5, 0.0984], ["Fe", "2h", 0.5, 0.5, 0.2976], ["Al", "1d", 0.5, 0.5, 0.5]], "relaxed_in": "r²SCAN", "starting_structure": "a calculated one from the Alexandria database"}, "ground_state": {"method": "r²SCAN", "program": "dft", "energy_above_hull_meV_per_atom": 19, "magnetic_order": "ferrimagnetic", "kind_of_order_is_decided_in_this_method": false}, "notes_on_the_results": {"notes": ["By Löwdin's projections, Al's p orbital along the axis of Vzz holds 0.99 electrons, and the two across it 0.86 each on average. These counts move charge from anions to cations, so they compare only between sites with like neighbours, and to about 0.03 electron. In our tests an imbalance of under 0.2 electron followed the gradient poorly.", "At Ti1, Ti2, Ti3, Fe1 and Fe2, a coarser mesh of k-points may change the gradient by up to a quarter, or by 0.04 × 10²¹ V/m² where it is small.", "The remaining notes are on the crystal's structure and ground state.", "The magnetic order is undecided, since the lowest states are too close to rank with confidence."]}, "run_times": {"this_property": ["r²SCAN single point with electric field gradients, 2 runs (10 atoms, spin-polarised): 82 s (1,350 k-points) and 92 s (2,888 k-points) on 16 vCPUs (AMD EPYC).", "r²SCAN single point (10 atoms, 676 k-points, spin-polarised): 30 s on 16 vCPUs (AMD EPYC).", "Together these used 54 vCPU-minutes."]}}